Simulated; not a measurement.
{"formula": "LiClO4·3H2O", "space_group": "P6_3mc", "property": "dielectric response", "method": {"name": "r²SCAN perturbation theory for the field, and r²SCAN+rVV10 finite displacements for the vibrations, at 0 K", "program": "dft"}, "notes": ["Harmonic stretches of bonds to H lie several per cent above the real ones.", "Any group that turns in the real crystal, and would add to the static permittivity, is held here in one orientation.", "The indices and the reflectance, at normal incidence, hold well below the gap and above the vibrations, and the polarisability is by Clausius and Mossotti's relation. A single permittivity is a mean over directions, and the single index and the reflectance follow from the mean electronic permittivity. The principal indices are listed lowest first, and the birefringence is their spread.", "Tensors have x along a and y in the plane of a and b, and a Born tensor is that of the atom at its site's listed position, with a row for each direction of the field. An element's sites are numbered in the structure's order.", "The listed frequencies are harmonic, at Γ and transverse, with each degenerate set given once. Stability away from Γ wasn't calculated.", "The static permittivity is for a cell that keeps its shape, so it leaves out any part from a piezoelectric strain.", "The remaining notes are on the crystal's structure and ground state.", "The gap in r²SCAN+rVV10 is typically 20 to 30% too narrow, by our tests."], "structure": {"cell": {"a": 7.566, "c": 5.254}, "sites": [["Li", "2a", 0, 0, 0], ["H", "12d", 0.0653, 0.3345, 0.2561], ["Cl", "2b", "1/3", "2/3", 0.7268], ["O", "2b", "1/3", "2/3", 0.4525], ["O", "6c", 0.1227, 0.8773, 0.2499], ["O", "6c", 0.4375, 0.5625, 0.8218]], "relaxed_in": "r²SCAN+rVV10", "starting_structure": "a measured one from the Crystallography Open Database"}, "values": {"static_permittivity": 5.68, "electronic_permittivity": 2.27, "ionic_permittivity": 3.41, "refractive_index": 1.51, "principal_refractive_indices": [1.474, 1.522, 1.522], "birefringence": 0.048, "reflectance_below_the_gap": 0.041, "electronic_polarisability_Å3_per_formula_unit": 9.23, "static_permittivity_tensor": [[5.54, 0, 0], [0, 5.54, 0], [0, 0, 5.96]], "electronic_permittivity_tensor": [[2.32, 0, 0], [0, 2.32, 0], [0, 0, 2.17]], "born_charges_e": [{"site": "Li", "mean": 1.05, "tensor": [[1.04, 0, 0], [0, 1.04, 0], [0, 0, 1.08]]}, {"site": "H", "mean": 0.53, "tensor": [[0.78, -0.13, -0.06], [-0.04, 0.35, 0], [0.03, 0.03, 0.45]]}, {"site": "Cl", "mean": 3.49, "tensor": [[3.54, 0, 0], [0, 3.54, 0], [0, 0, 3.37]]}, {"site": "O1", "mean": -1.13, "tensor": [[-0.77, 0, 0], [0, -0.77, 0], [0, 0, -1.85]]}, {"site": "O2", "mean": -0.94, "tensor": [[-0.86, -0.14, 0.01], [-0.14, -1.02, -0.01], [-0.03, 0.02, -0.94]]}, {"site": "O3", "mean": -1.26, "tensor": [[-1.77, 0.52, -0.32], [0.52, -1.17, 0.18], [-0.29, 0.17, -0.83]]}], "infrared_active_frequencies_cm-1": [75, 114, 150, 168, 209, 316, 334, 370, 437, 466, 469, 569, 614, 642, 676, 943, 1068, 1115, 1618, 1651, 3663, 3692, 3717], "permittivity_that_each_adds": [0.18, 0.16, 0.56, 0.27, 0.44, 0.0, 0.13, 0.01, 0.01, 0.9, 0.0, 0.47, 0.0, 0.03, 0.0, 0.0, 0.15, 0.05, 0.02, 0.0, 0.0, 0.0, 0.03], "other_optical_frequencies_cm-1": [82, 90, 90, 105, 107, 162, 185, 187, 193, 243, 243, 289, 302, 386, 392, 442, 447, 466, 512, 517, 593, 626, 633, 681, 693, 941, 1110, 1142, 1623, 1703, 3654, 3672, 3710, 3711, 3723], "highest_polar_longitudinal_frequency_cm-1": 3753}, "measured": ["The measured refractive index is 1.447, for light polarised along c, on a powder (Swanson et al., NBS Circular 539, 1959).", "The measured refractive index is 1.482, for light polarised in the basal plane, on a powder (Swanson et al., NBS Circular 539, 1959).", "An index that is measured with visible or near-infrared light lies above its long-wavelength limit, and the more so the nearer the light is to the gap.", "Measured: refractive index 1.448 (at 589 nm, least principal value).", "Measured: refractive index 1.447 (H4_18, at 589 nm, along c)."], "ground_state": {"method": "r²SCAN+rVV10", "program": "dft", "energy_above_hull_meV_per_atom": 9, "magnetic_order": "none"}, "notes_on_the_results": {"notes": ["Of the 3.41 that the ions add to the mean permittivity, 0.90 comes from the vibration at 466 cm⁻¹ (kinetic energy 89% H and 10% O), 0.56 from that at 150 cm⁻¹ (77% O) and 0.47 from that at 569 cm⁻¹ (38% H, 29% O and 24% Li). The lowest vibration that adds 0.1 or more is at 75 cm⁻¹ (75% O and 13% Cl), and adds 0.18. The polar vibrations' mean frequency, weighted by what each adds and taken over inverse squares, is 189 cm⁻¹.", "The lowest optical vibration's kinetic energy is 75% O and 13% Cl, and the highest one's 93% H.", "The remaining notes are on the crystal's structure and ground state.", "Its volume ends 7% smaller than in the measured structure from which it began. The calculation leaves out thermal and zero-point expansion."], "on_the_method": {"known_error": "In our tests against measurements, in r²SCAN, electronic permittivities of main-group and closed-shell compounds were typically 4% too high (65 crystals), and static ones under 20 were 4% off (85, mostly measured at room temperature), but no tested crystal was molecular or hydrogen-bonded."}}, "run_times": {"this_property": ["r²SCAN+rVV10 finite-difference Γ-point phonons with their ground state (30 atoms, 45 k-points): 76 s on 16 vCPUs (AMD EPYC).", "r²SCAN DFPT permittivity and Born charges with their ground state (30 atoms, 45 k-points, further k-points of its own for the field's response): 9 s on 16 vCPUs (AMD EPYC).", "Together these used 23 vCPU-minutes."]}}